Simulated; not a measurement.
{"material": "amorphous Hf₅₁Mg₂₆Lu₂₃ oxide", "family": "amorphous high-κ oxides", "design": {"base": "Hf", "second": "Lu", "second_percent": 23, "third": "Mg", "third_percent": 26, "fourth": null, "fourth_percent": 0, "nitrogen": 0}, "nominal_atomic_percent": {"Hf": 19.43, "Lu": 8.76, "Mg": 9.9, "O": 61.9}, "method": "One cell of this glass, which learned potentials quenched from the melt and DFT then relaxed. One cell's values scatter about the glass's. Springs kept the hot anions from pairing. So fast a quench leaves more disorder than a real glass has, and the composition may really crystallise or unmix. VASP then calculated the cells in r²SCAN+rVV10 at one k-point, without spin. A cell counts as relaxed if no force is over 0.15 eV/Å. A learned potential proposes how the ions follow a strain or a field, and directions in which it slides are pinned. That can leave one cell's modulus a fifth too high. The moduli are Voigt's averages, an upper bound. Neighbours are counted within 1.32 times the cation's usual distance to its three nearest anions, and their means are over the cations. The mean bond length averages each kind of bond's median. The formation energy is from the elements' crystals and molecules, whose runs had their own cutoff and k-meshes, with no correction. The electrons' responses are plain r²SCAN's. The spectrum is of independent electrons on a finer mesh, with the empty bands raised by HSE06's shift. Tauc's line is fitted where α is 30,000 to 200,000 per cm, and no gap is given where it ends well below the cells' lowest transitions. The index is at 633 nm, from ε∞ in a finite field, with that spectrum's dispersion.", "check_against_measurements": {"summary": "Against measurements on dense films and bulk glasses of oxides and oxynitrides, this method's mean error, and its root-mean-square error in a change, were: density 1% low and 5% (45 cases); Young's modulus 18% low and 21% (29 cases); index 1% high and 3% (34 cases); dielectric constant κ 3% low and 37% (76 cases); Tauc gap 13% low and 23% (31 cases, and 1 with no value). Over amorphous materials of all sorts, they were 1% high and 2% for 50 bond lengths, and 1% high and 13% for 53 coordination numbers. No formation energy or thermal conductivity was compared.", "properties": {"density": {"bar": "met", "least_change_taken_as_resolved": "12%"}, "Young's modulus": {"bar": "missed, with an error in a change of 21% (23% among films), against a bar of 11% and 64% for predicting no change", "least_change_taken_as_resolved": "26%"}, "refractive index": {"bar": "missed, with an error in a change of 4.1% among films, against a bar of 3.5% and 19% for predicting no change", "least_change_taken_as_resolved": "7%"}, "dielectric constant κ": {"bar": "missed, with an error in a change of 37% (45% among films), against a bar of 15% and 90% for predicting no change", "least_change_taken_as_resolved": "57%"}, "Tauc gap": {"bar": "missed, with an error in a change of 23%, against a bar of 9% and 39% for predicting no change", "least_change_taken_as_resolved": "26%"}, "mean bond length": {"bar": "missed, with an error in a change of 2.7% among films, against a bar of 2% and 22% for predicting no change", "least_change_taken_as_resolved": "4%"}, "mean coordination number": {"bar": "missed, with an error in a change of 13% (15% among films), against a bar of 10% and 69% for predicting no change", "least_change_taken_as_resolved": "17%"}}}, "atoms_in_the_cell": {"Hf": 19, "Lu": 10, "Mg": 9, "O": 62}, "density_g_per_cm3": 8.243, "mean_coordination": 5.816, "mean_bond_length_angstrom": 2.137, "formation_energy_ev_per_atom": -3.576, "failures": ["It gave no elastic constants. They came out unstable, which this method's noise can cause."], "structure_from_the_learned_potential": {"cubic_cell_side_angstrom": 10.892, "positions_angstrom": {"Hf": [[4.198, 1.801, 8.968], [7.401, 4.273, 4.592], [9.934, 10.731, 0.019], [6.406, 2.237, 6.857], [9.208, 6.65, 10.41], [7.389, 9.28, 10.339], [1.832, 7.941, 6.264], [4.261, 5.334, 6.144], [6.304, 5.587, 1.373], [1.989, 3.023, 6.664], [3.573, 10.631, 5.949], [0.965, 5.804, 1.259], [6.524, 9.895, 5.61], [7.228, 8.684, 2.578], [4.535, 8.08, 0.376], [9.456, 3.661, 2.052], [3.012, 3.392, 1.035], [1.548, 4.915, 4.119], [0.898, 1.158, 2.262]], "Lu": [[0.579, 2.909, 9.588], [9.185, 1.06, 7.871], [4.338, 2.053, 3.91], [9.562, 8.232, 7.729], [6.168, 6.443, 9.047], [9.737, 9.636, 4.773], [3.646, 7.93, 3.38], [9.817, 4.471, 7.183], [1.861, 6.334, 9.056], [7.855, 1.026, 2.446]], "Mg": [[7.859, 3.398, 9.899], [6.901, 6.965, 5.609], [5.91, 2.666, 0.921], [4.447, 0.076, 1.167], [3.953, 9.361, 8.667], [1.685, 8.718, 0.72], [9.73, 6.642, 4.202], [10.434, 2.22, 4.793], [0.965, 0.225, 7.719]], "O": [[2.983, 1.631, 2.289], [8.107, 3.306, 6.429], [3.472, 9.322, 1.667], [1.988, 4.752, 10.69], [1.077, 4.369, 8.056], [2.672, 6.469, 4.843], [5.011, 9.378, 6.833], [9.884, 1.552, 1.352], [3.15, 6.664, 7.311], [5.888, 2.946, 5.05], [10.823, 0.731, 9.351], [10.041, 4.862, 0.494], [5.73, 1.254, 2.166], [7.903, 5.007, 2.679], [7.472, 0.595, 6.581], [4.395, 2.826, 10.656], [0.361, 3.0, 3.067], [6.318, 2.604, 8.826], [5.032, 0.152, 4.624], [4.926, 6.131, 10.77], [2.229, 1.851, 8.395], [8.557, 5.711, 5.458], [6.043, 8.368, 4.289], [4.178, 0.11, 9.956], [4.738, 1.089, 7.176], [9.44, 3.071, 8.864], [8.626, 2.704, 3.747], [0.403, 4.11, 5.539], [7.688, 7.48, 0.841], [7.832, 7.724, 9.031], [5.954, 9.545, 0.952], [8.138, 0.09, 9.58], [5.544, 8.506, 9.553], [7.74, 10.374, 3.905], [2.436, 4.733, 2.37], [10.747, 5.508, 3.001], [0.687, 10.338, 1.111], [2.0, 7.29, 2.081], [3.898, 3.77, 7.387], [3.072, 3.872, 4.969], [9.6, 6.049, 8.568], [0.031, 7.809, 5.313], [2.368, 9.763, 7.4], [7.423, 5.263, 10.413], [5.768, 5.523, 4.648], [5.083, 4.101, 1.918], [1.401, 2.307, 0.528], [9.586, 8.846, 10.157], [0.091, 1.914, 6.755], [5.905, 6.0, 7.078], [0.723, 7.642, 7.885], [10.187, 10.184, 6.962], [10.764, 0.425, 3.889], [5.401, 7.225, 2.149], [2.894, 8.138, 10.067], [0.395, 7.091, 10.762], [7.802, 2.886, 0.936], [2.706, 9.186, 4.823], [8.34, 10.134, 1.269], [8.927, 8.107, 3.348], [2.587, 1.407, 5.439], [8.032, 8.589, 6.155]]}}, "structure_relaxed_by_dft": {"cubic_cell_side_angstrom": 10.856, "positions_angstrom": {"Hf": [[4.141, 1.817, 8.95], [7.378, 4.272, 4.597], [9.89, 10.68, 10.848], [6.335, 2.271, 6.865], [9.167, 6.617, 10.387], [7.337, 9.227, 10.294], [1.896, 7.942, 6.26], [4.311, 5.295, 6.091], [6.27, 5.517, 1.403], [1.983, 3.059, 6.602], [3.571, 10.651, 5.918], [0.949, 5.736, 1.256], [6.51, 9.893, 5.6], [7.189, 8.653, 2.551], [4.497, 8.022, 0.383], [9.427, 3.634, 2.041], [2.99, 3.355, 1.025], [1.584, 5.088, 4.112], [0.89, 1.124, 2.233]], "Lu": [[0.566, 2.916, 9.549], [9.133, 1.09, 7.805], [4.338, 2.13, 3.856], [9.524, 8.227, 7.746], [6.087, 6.368, 9.022], [9.729, 9.556, 4.738], [3.738, 7.934, 3.428], [9.797, 4.472, 7.122], [1.829, 6.309, 9.027], [7.854, 1.011, 2.434]], "Mg": [[7.835, 3.394, 9.878], [6.904, 6.963, 5.584], [5.876, 2.612, 0.89], [4.391, 0.054, 1.201], [3.928, 9.354, 8.654], [1.652, 8.627, 0.805], [9.697, 6.576, 4.169], [10.408, 2.221, 4.741], [0.957, 0.248, 7.68]], "O": [[2.98, 1.571, 2.251], [8.08, 3.264, 6.404], [3.436, 9.246, 1.694], [1.967, 4.707, 10.644], [1.084, 4.386, 8.0], [2.823, 6.507, 4.888], [4.991, 9.342, 6.797], [9.831, 1.52, 1.306], [3.216, 6.644, 7.341], [5.77, 3.097, 5.12], [10.774, 0.732, 9.301], [10.015, 4.807, 0.463], [5.718, 1.221, 2.162], [7.879, 4.996, 2.678], [7.401, 0.616, 6.576], [4.388, 2.913, 10.582], [0.322, 2.941, 3.01], [6.307, 2.607, 8.824], [5.066, 0.241, 4.639], [4.858, 6.056, 10.783], [2.196, 1.859, 8.341], [8.553, 5.685, 5.464], [5.969, 8.388, 4.264], [4.136, 0.133, 9.961], [4.717, 1.064, 7.198], [9.391, 3.08, 8.82], [8.578, 2.7, 3.748], [0.44, 4.163, 5.466], [7.67, 7.463, 0.82], [7.765, 7.649, 8.992], [5.906, 9.498, 0.952], [8.098, 0.066, 9.522], [5.489, 8.454, 9.523], [7.739, 10.32, 3.895], [2.402, 4.649, 2.386], [10.683, 5.431, 2.969], [0.656, 10.259, 1.102], [1.975, 7.178, 2.206], [3.911, 3.726, 7.355], [3.049, 3.941, 4.941], [9.633, 6.049, 8.55], [0.145, 7.693, 5.209], [2.378, 9.77, 7.38], [7.382, 5.24, 10.407], [5.776, 5.598, 4.568], [5.063, 4.0, 1.997], [1.391, 2.265, 0.514], [9.543, 8.796, 10.065], [0.084, 1.963, 6.701], [5.993, 5.852, 7.037], [0.74, 7.661, 7.843], [10.167, 10.161, 6.892], [10.709, 0.41, 3.862], [5.431, 7.19, 2.143], [2.848, 8.092, 10.068], [0.379, 7.091, 10.794], [7.756, 2.885, 0.941], [2.709, 9.206, 4.806], [8.296, 10.076, 1.242], [8.869, 8.032, 3.338], [2.596, 1.46, 5.381], [8.017, 8.566, 6.131]]}}, "run_times": ["melt and quench on the learned potential PET-MAD-S 1.6 (with VASP's single points, to correct its pressure), 6 runs (97 to 102 atoms): 7,687 to 12,586 s each on 4 vCPUs (AMD EPYC).", "r²SCAN+rVV10 relaxation in VASP, 6 runs (97 to 102 atoms): 1,130 to 5,056 s each on 16 vCPUs (AMD EPYC).", "r²SCAN response to a field in VASP, 4 runs (97 to 102 atoms): 2,420 to 4,244 s each on 16 vCPUs (AMD EPYC).", "r²SCAN+rVV10 force constants in VASP, 4 runs (97 to 102 atoms): 1,100 to 1,847 s each on 16 vCPUs (AMD EPYC).", "r²SCAN+rVV10 elastic constants in VASP, 5 runs (97 to 102 atoms): 1,272 to 3,055 s each on 16 vCPUs (AMD EPYC, Intel Xeon).", "HSE06 levels in VASP, 4 runs (97 to 102 atoms): 384 to 939 s each on 16 vCPUs (AMD EPYC).", "r²SCAN optical spectrum in VASP, 4 runs (97 to 102 atoms): 591 to 1,731 s each on 16 vCPUs (AMD EPYC, Intel Xeon).", "r²SCAN+rVV10 elastic constants in VASP, with no result: 2,591 s on 16 vCPUs (AMD EPYC)."]}